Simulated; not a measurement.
{"formula": "C14H18N4O4S2", "space_group": "P-1", "property": "effective masses", "method": {"name": "r²SCAN+rVV10 without spin–orbit coupling or phonons, as the bare bands' conductivity masses, averaged over each edge's carriers at 300 K", "program": "The DFT code and BoltzTraP2 26.3.1"}, "notes": ["A carrier's mass is the harmonic mean over directions.", "The distance to the next band is the least at one k-point, among the states within 0.1 eV of the edge.", "A density-of-states mass gives the effective density of states at 300 K, and can lie under the conductivity mass where a band isn't parabolic.", "Values are capped at 50 mₑ. A heavier mass is only rough, and the interpolation's noise can make it far too light.", "Coordinates of k are in the reciprocal axes of the conventional cell.", "The remaining notes are on the crystal's structure and ground state.", "In a crystal of molecules, the gap in r²SCAN+rVV10 was typically 35 to 45% narrower than by G₀W₀ in our tests."], "structure": {"cell": {"a": 6.162, "b": 7.798, "c": 9.449, "alpha": 80.3, "beta": 80.6, "gamma": 71.28}, "sites": [["C", "2i", 0.0211, 0.1655, 0.0214], ["C", "2i", 0.0584, 0.7681, 0.3381], ["C", "2i", 0.1873, 0.874, 0.9318], ["C", "2i", 0.2064, 0.0411, 0.9542], ["C", "2i", 0.3656, 0.5638, 0.8539], ["C", "2i", 0.3815, 0.7413, 0.8605], ["C", "2i", 0.4095, 0.8183, 0.4437], ["H", "2i", 0.0122, 0.0836, 0.6704], ["H", "2i", 0.0391, 0.2945, 0.0374], ["H", "2i", 0.0767, 0.2973, 0.6494], ["H", "2i", 0.1812, 0.7245, 0.2445], ["H", "2i", 0.1377, 0.3066, 0.2982], ["H", "2i", 0.3111, 0.9623, 0.4259], ["H", "2i", 0.3655, 0.0743, 0.918], ["H", "2i", 0.5145, 0.7722, 0.3447], ["H", "2i", 0.5161, 0.7892, 0.5312], ["O", "2i", 0.0437, 0.7842, 0.6177], ["O", "2i", 0.2657, 0.3599, 0.252], ["N", "2i", 0.3591, 0.4191, 0.8462], ["N", "2i", 0.4316, 0.2186, 0.1958], ["S", "2i", 0.208, 0.6909, 0.495]], "relaxed_in": "r²SCAN+rVV10", "starting_structure": "a measured one from the Crystallography Open Database"}, "values": {"electron_mass_mₑ": 7.1, "electron_masses_by_direction_mₑ": {"at 5° from a": 2.8, "at 9° from the normal to the ac plane": 16, "normal to the ab plane": "over 50"}, "electron_density_of_states_mass_mₑ": 8.0, "effective_density_of_conduction_states_at_300_K_per_cm3": 5.6e+20, "conduction_bottom_at": "zone-boundary point k = (0.5, 0, 0.5)", "distance_to_the_next_conduction_band_eV": 0.65, "hole_mass_mₑ": 26, "hole_masses_by_direction_mₑ": {"at 10° from the normal to the bc plane": 14, "at 17° from [011]": 42, "at 8° from [01−1]": "over 50"}, "hole_density_of_states_mass_mₑ": 14, "effective_density_of_valence_states_at_300_K_per_cm3": 1.3e+21, "valence_top_at": "Γ", "distance_to_the_next_valence_band_eV": 0.14}, "ground_state": {"method": "r²SCAN+rVV10", "program": "dft", "energy_above_hull_meV_per_atom": 343, "magnetic_order": "none"}, "notes_on_the_results": {"notes": ["Electrons, whose edge lies at the zone-boundary point k = (0.5, 0, 0.5): 2.79 mₑ at 5° from a, 15.8 at 9° from the normal to the ac plane and 3200 normal to the ab plane, with a harmonic mean of 7.10. Their density-of-states mass, with all bands and valleys, is 7.96 mₑ. At the edge's own wavevector, the next band lies 0.84 eV higher. Among the states within 0.1 eV of the edge, that vertical distance falls to about 0.65 eV.", "Holes, whose edge lies at Γ: 13.5 mₑ at 10° from the normal to the bc plane, 41.7 at 17° from [011] and 60 at 8° from [01−1], with a harmonic mean of 26.1. Their density-of-states mass, with all bands and valleys, is 14.2 mₑ. At the edge's own wavevector, the next band lies 0.26 eV lower. Among the states within 0.1 eV of the edge, that vertical distance falls to about 0.14 eV."], "on_the_method": {"known_error": "We have no test on crystals of molecules or on bands as narrow as its electrons' and holes', whose masses depend strongly on the functional, and whose real carriers often hop as small polarons."}}, "run_times": {"this_property": ["r²SCAN+rVV10 single point with band energies, 4 runs (42 atoms, 24 k-points): from 16 s (bands at 71 k-points) to 27 s (bands at 320 k-points) on 16 vCPUs (AMD EPYC), summing to 90 s.", "BoltzTraP2, band interpolation and Boltzmann transport (42 atoms, 4 bands, 304 irreducible k-points): 2 s on 4 vCPUs (Intel Xeon).", "Together these used 24 vCPU-minutes."]}}